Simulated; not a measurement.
{"material": "amorphous Ge₂₄Te₄₈S₂₈", "family": "selector and phase-change alloys", "design": {"base": "Te", "second": "Ge", "second_percent": 24, "third": "S", "third_percent": 28, "fourth": null, "fourth_percent": 0}, "nominal_atomic_percent": {"Ge": 24.0, "S": 28.0, "Te": 48.0}, "method": "One cell of this glass, which learned potentials quenched from the melt and DFT then relaxed. One cell's values scatter about the glass's. The melts were cooled under a load, which was chosen to bring six trial glasses near their measured densities. So fast a quench leaves more disorder than a real glass has, and the composition may really crystallise or unmix. VASP then calculated the cells in r²SCAN+rVV10 at one k-point, without spin. A cell counts as relaxed if no force is over 0.15 eV/Å. A learned potential proposes how the ions follow a strain or a field, and directions in which it slides are pinned. That can leave one cell's modulus a fifth too high. The moduli are Voigt's averages, an upper bound. Neighbours are counted within 0.4 Å of the sum of their covalent radii but not across four-membered rings, and their means are over the atoms. The mean bond length averages each kind of bond's median. The formation energy is from the elements' crystals and molecules, whose runs had their own cutoff and k-meshes, with no correction. The electrons' responses are plain r²SCAN's. The spectrum is of independent electrons on a finer mesh, with the empty bands raised by HSE06's shift. Tauc's line is fitted where α is 100,000 to 400,000 per cm. The index is at 1550 nm, from that spectrum alone. The index leaves out the defects' absorption, below the Tauc gap or under 0.25 eV in r²SCAN. A nearly gapless cell's index can be a fifth from the others'.", "check_against_measurements": {"summary": "Against measurements on chalcogenide films and glasses, this method's mean error, and its root-mean-square error in a change, were: density 3% low and 4% (32 cases, and 1 with no value); Young's modulus 14% low and 20% (32 cases); index 7% high and 11% (18 cases); dielectric constant κ 4% high and 24% (8 cases, and 2 with no value); Tauc gap 22% low and 29% (27 cases). Over amorphous materials of all sorts, they were 1% high and 2% for 50 bond lengths, and 1% high and 13% for 53 coordination numbers. Between like materials the Tauc gap did no better than predicting no change. There were too few cases to judge dielectric constant κ. No formation energy or thermal conductivity was compared.", "properties": {"density": {"bar": "met", "least_change_taken_as_resolved": "10%"}, "Young's modulus": {"bar": "missed, with an error in a change of 20%, against a bar of 13% and 44% for predicting no change", "least_change_taken_as_resolved": "22%"}, "refractive index": {"bar": "missed, with an error in a change of 11%, against a bar of 3.5% and 22% for predicting no change", "least_change_taken_as_resolved": "13%"}, "mean bond length": {"bar": "missed, with an error in a change of 2.7% among films, against a bar of 2% and 22% for predicting no change", "least_change_taken_as_resolved": "4%"}, "mean coordination number": {"bar": "missed, with an error in a change of 13% (15% among films), against a bar of 10% and 69% for predicting no change", "least_change_taken_as_resolved": "17%"}}, "failed": {"Tauc gap, between like materials": "an error in a change of 29%, against a bar of 9% and 24% for predicting no change"}}, "atoms_in_the_cell": {"Ge": 24, "S": 28, "Te": 48}, "density_g_per_cm3": 4.537, "youngs_modulus_gpa": 19.576, "mean_coordination": 2.52, "mean_bond_length_angstrom": 2.495, "formation_energy_ev_per_atom": -0.08, "static_dielectric_constant": 14.016, "refractive_index": 3.165, "tauc_gap_ev": 1.047, "bulk_modulus_gpa": 14.362, "shear_modulus_gpa": 7.69, "electronic_dielectric_constant": 9.558, "hse06_gap_between_levels_at_gamma_ev": 1.179, "failures": [], "structure_from_the_learned_potential": {"cubic_cell_side_angstrom": 14.691, "positions_angstrom": {"Ge": [[4.321, 10.225, 11.802], [5.366, 0.786, 0.619], [12.131, 13.948, 3.205], [14.142, 4.514, 1.055], [10.281, 9.323, 0.863], [14.464, 7.314, 13.726], [2.085, 11.195, 5.655], [2.986, 8.827, 0.005], [6.282, 12.015, 4.991], [13.914, 1.507, 11.13], [5.901, 2.814, 12.517], [0.853, 2.846, 8.353], [9.507, 11.136, 4.371], [3.842, 12.317, 14.55], [13.503, 7.617, 7.15], [4.155, 10.363, 2.862], [4.229, 1.73, 4.018], [11.009, 4.996, 1.899], [8.349, 0.33, 12.939], [2.961, 1.994, 10.875], [4.553, 13.586, 5.838], [0.246, 8.272, 5.27], [13.937, 6.643, 2.322], [13.279, 11.125, 5.831]], "S": [[8.115, 2.538, 12.671], [11.915, 6.611, 3.23], [0.319, 12.487, 6.16], [2.002, 7.028, 13.779], [13.688, 5.19, 13.647], [5.056, 2.863, 14.587], [2.991, 0.011, 4.705], [5.331, 11.566, 1.366], [13.899, 8.394, 0.916], [10.871, 10.097, 3.02], [2.514, 1.408, 8.751], [2.079, 9.051, 6.261], [0.856, 6.675, 3.847], [7.901, 12.384, 3.441], [14.596, 3.486, 10.313], [4.851, 8.828, 13.467], [12.465, 3.288, 1.819], [4.651, 12.339, 12.465], [7.041, 14.191, 14.583], [5.945, 1.018, 2.75], [5.502, 9.934, 4.573], [7.851, 13.896, 11.079], [3.631, 8.32, 2.09], [3.559, 12.015, 7.094], [5.034, 1.218, 11.216], [3.384, 14.459, 0.36], [13.84, 9.792, 4.114], [2.344, 11.526, 3.468]], "Te": [[5.879, 9.788, 9.788], [8.976, 0.726, 4.774], [7.068, 6.643, 5.698], [11.286, 12.908, 5.536], [1.068, 11.958, 9.984], [10.173, 3.186, 5.236], [14.261, 0.654, 3.634], [1.816, 5.0, 7.268], [7.803, 6.086, 0.32], [12.96, 12.195, 1.516], [8.639, 6.85, 11.492], [13.042, 8.174, 11.656], [12.303, 10.533, 12.812], [1.319, 0.687, 12.45], [1.595, 3.097, 0.765], [11.947, 2.328, 12.615], [8.907, 9.781, 6.449], [11.538, 6.044, 6.55], [10.416, 5.859, 14.158], [11.754, 5.042, 9.149], [2.39, 3.484, 3.404], [5.395, 3.026, 5.909], [7.581, 12.2, 7.246], [5.413, 5.172, 11.608], [9.982, 14.445, 9.906], [13.964, 12.71, 11.981], [0.402, 6.67, 8.96], [6.375, 6.028, 8.277], [2.726, 4.511, 11.468], [9.221, 10.891, 10.488], [10.915, 14.595, 13.579], [8.827, 4.447, 3.128], [7.659, 8.681, 1.242], [10.028, 8.357, 9.672], [14.388, 14.563, 0.933], [9.219, 4.246, 9.66], [9.413, 11.754, 14.673], [4.261, 7.695, 8.931], [5.932, 0.239, 7.467], [12.807, 9.913, 8.092], [4.971, 5.447, 4.367], [9.327, 1.735, 8.18], [13.368, 14.555, 9.12], [1.924, 9.586, 10.933], [13.615, 1.724, 7.03], [8.133, 9.991, 12.945], [1.612, 11.017, 14.657], [10.036, 0.446, 2.226]]}}, "structure_relaxed_by_dft": {"cubic_cell_side_angstrom": 14.749, "positions_angstrom": {"Ge": [[4.34, 10.295, 11.767], [5.449, 0.607, 0.719], [12.144, 14.031, 3.142], [14.269, 4.537, 1.145], [10.375, 9.243, 0.879], [14.561, 7.258, 13.747], [2.093, 11.283, 5.635], [2.983, 8.872, 14.704], [6.317, 12.129, 4.863], [13.989, 1.545, 11.16], [5.799, 2.844, 12.756], [0.87, 2.836, 8.325], [9.53, 11.248, 4.268], [3.82, 12.338, 14.536], [13.543, 7.611, 7.022], [4.15, 10.453, 2.826], [4.382, 1.802, 4.075], [11.078, 5.026, 2.061], [8.38, 0.429, 13.002], [2.931, 2.02, 10.925], [4.573, 13.675, 5.795], [0.261, 8.366, 5.21], [14.038, 6.722, 2.269], [13.289, 11.213, 5.744]], "S": [[8.026, 2.639, 12.763], [12.01, 6.766, 3.202], [0.312, 12.506, 6.224], [2.037, 6.992, 13.913], [13.78, 5.138, 13.771], [5.134, 2.725, 0.137], [3.014, 0.199, 4.821], [5.329, 11.609, 1.286], [13.939, 8.438, 0.802], [10.99, 10.302, 2.904], [2.514, 1.377, 8.814], [2.115, 9.125, 6.212], [0.924, 6.794, 3.77], [7.927, 12.458, 3.272], [14.7, 3.532, 10.298], [4.862, 8.898, 13.466], [12.563, 3.341, 1.958], [4.644, 12.41, 12.453], [7.135, 14.158, 14.612], [6.008, 0.787, 2.87], [5.538, 10.021, 4.501], [7.947, 14.009, 11.135], [3.667, 8.402, 2.046], [3.568, 12.126, 7.068], [5.049, 1.368, 11.26], [3.42, 14.481, 0.313], [13.976, 9.922, 4.03], [2.388, 11.7, 3.455]], "Te": [[5.814, 9.852, 9.664], [9.067, 0.713, 4.793], [7.455, 6.341, 6.666], [11.289, 13.058, 5.484], [0.838, 11.95, 10.144], [10.43, 3.112, 5.351], [14.464, 0.406, 3.334], [1.866, 4.942, 7.183], [7.81, 6.154, 0.492], [12.799, 12.165, 1.445], [7.92, 6.949, 11.069], [13.376, 7.986, 11.576], [12.207, 10.385, 12.603], [1.305, 0.736, 12.538], [1.777, 3.272, 0.88], [12.046, 2.48, 12.649], [8.808, 9.744, 6.161], [11.575, 6.003, 6.444], [10.381, 5.776, 14.391], [11.72, 5.206, 9.147], [2.886, 3.813, 3.385], [5.679, 2.975, 6.003], [7.641, 12.288, 7.114], [5.085, 5.294, 12.396], [10.138, 14.313, 10.041], [13.777, 12.734, 12.124], [0.439, 6.666, 8.824], [6.084, 5.803, 9.078], [2.532, 4.538, 11.462], [8.842, 10.868, 10.4], [10.947, 0.213, 13.743], [8.957, 4.566, 3.484], [7.727, 8.855, 1.261], [9.736, 8.353, 9.602], [14.36, 14.417, 0.651], [9.326, 4.024, 9.613], [9.917, 11.629, 14.304], [4.055, 7.709, 9.095], [6.032, 0.175, 7.476], [12.715, 9.884, 7.94], [5.365, 5.746, 5.001], [9.51, 1.59, 8.294], [13.443, 14.606, 9.179], [1.934, 9.612, 10.964], [13.642, 1.722, 7.093], [8.081, 9.957, 13.011], [1.572, 11.055, 14.697], [10.067, 0.593, 2.23]]}}, "run_times": ["melt and quench on a learned NEP in LAMMPS, and an anneal on PET-MAD-S 1.6, 6 runs (100 atoms): 733 to 1,394 s each on 4 vCPUs (AMD EPYC, Intel Xeon).", "r²SCAN+rVV10 relaxation in VASP, 6 runs (100 atoms): 451 to 2,323 s each on 16 vCPUs (AMD EPYC, Intel Xeon).", "r²SCAN response to a field in VASP, 4 runs (100 atoms): 2,116 to 2,829 s each on 16 vCPUs (AMD EPYC, Intel Xeon).", "r²SCAN+rVV10 force constants in VASP, 4 runs (100 atoms): 758 to 984 s each on 16 vCPUs (AMD EPYC, Intel Xeon).", "r²SCAN+rVV10 elastic constants in VASP, 6 runs (100 atoms): 873 to 1,524 s each on 16 vCPUs (AMD EPYC, Intel Xeon).", "HSE06 levels in VASP, 4 runs (100 atoms): 172 to 271 s each on 16 vCPUs (AMD EPYC, Intel Xeon).", "r²SCAN optical spectrum in VASP, 4 runs (100 atoms): 529 to 985 s each on 16 vCPUs (AMD EPYC, Intel Xeon)."]}